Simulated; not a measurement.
{"material": "amorphous SiO₂/largely crystalline HfO₂ with an oxide layer of 50% Nd and 50% U, at 3.6×10¹⁴ cations/cm²", "family": "thinner and thicker dipole layers between amorphous silica and largely crystalline hafnia", "design": {"dopant": "U", "codopant": "Nd", "share": 50, "cations": 4}, "added_cations_1e14_per_cm2": {"Nd": 1.81, "U": 1.81}, "method": "Learned potentials made this structure. NEP89 quenched the two films, and PET-MAD relaxed them, and then, with every mass set to 25 u, melted the middle of the stack at 5000 K, held it at 3200 K for 4.5 ps, cooled it to 1400 K in 9 ps and then to 100 K, and relaxed it. r²SCAN in our DFT code at 500 eV (PAW, Γ point, dipole correction) then relaxed it for up to 12 steps, towards 0.12 eV/Å. Atoms tagged 0 stayed where the potentials put them, and those tagged 2 moved as one body. The undoped stacks' and crystalline oxides' values were calculated beforehand in our DFT code, with the same PAW files. A threshold shift is the vacuum step of a blank, which is the same stack with a layer of HfO₂, less this stack's. The learned potential is poor for open 4f shells, so it melted La in place of Nd, and only the DFT relaxation tells the two apart. There Nd is trivalent, with its 4f electrons held in the core, so their levels are left out of the gap. The blank's layer has as many cations as this one. What HSE06 adds to the blank is taken from a blank with eight. No cell was tested for whether bonds still join the silica to the hafnia.", "check_against_measurements": "At this dose the method failed its check. With La, Al and Y, mean shifts from the blank were 0.165 V off, where predicting no shift gives 0.166, though the three came out in the measured order. From the stack with no layer, which wasn't the check's zero, they were 0.05 V off. The measured values were interpolated or scaled from other doses, and the other elements and quantities are unchecked at this one. No measured shift was compared for Nd. No measured shift was compared for U.", "limits": "There is no silicon channel, gate metal or fixed charge, and the layer was put at the interface by hand. The potentials have no explicit long-range electrostatics. PET-MAD's energies favour large dipoles more than r²SCAN's do, so it probably exaggerates differences between layers. The slab's free faces can set its gap. The melt's height is fixed by an assumed volume for each oxide, which the added thickness mostly repeats.", "note": "This is one small glass. Its step scatters from glass to glass by 0.6 to 1.2 V, depending on the layer, so only the mean of many is a prediction. A state's shares are as our DFT code divides it among the atoms, and another division would give other shares.", "caution": "Some of these results are doubtful; see the notes after them.", "zero_of_the_shifts": "The blank only adds HfO₂ to HfO₂, which should shift nothing, yet its vacuum step lies 0.21 ± 0.05 V from that of the stack with no layer, for an unknown cause. So the zero of these shifts is unsure by about that much, and those from the blank were mostly more negative than the measured ones.", "threshold_shift_of_all_cells_V": {"mean": -0.228, "standard_error": 0.063, "cells": 125, "mean_from_the_stack_with_no_layer": -0.016}, "r2SCAN": {"vacuum_step_hafnia_less_silica_eV": -1.339, "slab_gap_eV": 1.74, "highest_filled_state_shares": {"Si": 0.0, "O": 0.95, "Hf": 0.05, "Nd": 0.0, "U": 0.0}, "lowest_empty_state_shares": {"Si": 0.0, "O": 0.08, "Hf": 0.0, "Nd": 0.0, "U": 0.91}, "threshold_shift_V": -0.633, "largest_force_left_eV_per_angstrom": 0.075, "dopants": {"Nd": {"effective_coordination_number": 5.38, "oxygen_bond_angstrom": 2.412, "share_of_its_oxygens_on_Si": 0.25, "share_of_its_oxygens_on_Hf": 0.92}, "U": {"effective_coordination_number": 4.99, "oxygen_bond_angstrom": 2.033, "share_of_its_oxygens_on_Si": 0.3, "share_of_its_oxygens_on_Hf": 0.6}}, "Si_O_Si_bridges": 44, "oxygens_on_one_Si": 8, "O_O_bonds": 0}, "structure_from_the_learned_potentials": {"cell_angstrom": [10.5, 10.5, 28.0], "elements": "Si O O O O O Si Si Si O O Si O O O O Si O Si O O Si Si O O O Si O O Si O O Si Si O Si O Si O O Si Si Si O O O O O Si O O O O O O O O O Si O O O Si O Si O Si O O O Si O Hf Hf Hf O O O O O O O O O O O O Hf Hf Hf O O Hf Hf Hf O Hf Hf O Hf Hf O O O O O Hf O O O Hf Hf O Hf O O O Hf O Hf O O O O O O O O Hf O O O O O O Hf Hf Hf O Hf O O O O O O O O Nd O O O O O U U Nd", "tags": "1110001011101001010110000001010001111000110010010101001010110110100101012222112221122111111211222121212111221111211122122111122222122121222111221111111111111", "positions_angstrom": [[9.554, 5.881, 11.033], [9.173, 5.169, 9.656], [4.838, 9.697, 10.166], [1.648, 9.165, 5.518], [3.771, 7.743, 5.14], [7.476, 1.032, 5.781], [2.084, 9.466, 13.341], [8.667, 5.42, 8.195], [8.05, 3.552, 11.619], [2.666, 9.383, 11.801], [6.936, 3.693, 10.435], [5.131, 8.196, 5.927], [8.968, 0.171, 14.419], [7.151, 5.95, 8.075], [3.136, 3.356, 7.084], [9.287, 7.476, 10.875], [9.757, 3.975, 6.172], [7.609, 2.656, 12.88], [4.71, 3.02, 7.056], [4.656, 2.867, 11.212], [1.914, 4.364, 9.242], [0.182, 9.459, 6.134], [2.316, 7.725, 5.837], [6.136, 0.165, 7.804], [9.752, 8.157, 5.797], [8.655, 4.036, 7.361], [6.038, 0.501, 6.244], [2.222, 0.352, 14.206], [9.465, 2.635, 5.367], [1.723, 4.437, 10.858], [4.958, 1.707, 6.118], [1.26, 6.576, 5.418], [10.224, 6.617, 5.982], [3.924, 8.638, 11.027], [1.057, 3.148, 17.708], [5.776, 2.627, 10.069], [0.025, 1.264, 12.675], [5.891, 5.716, 7.086], [1.317, 1.88, 8.385], [0.708, 3.971, 6.889], [6.18, 10.256, 9.41], [4.349, 4.045, 12.296], [0.189, 0.71, 8.544], [9.818, 6.382, 7.554], [1.114, 0.801, 16.505], [0.458, 9.828, 7.71], [9.933, 0.17, 5.419], [6.46, 1.164, 10.156], [9.016, 1.282, 6.135], [1.32, 2.911, 11.294], [6.062, 6.858, 5.912], [0.1, 0.631, 10.149], [9.345, 1.273, 7.755], [4.539, 5.926, 7.977], [3.49, 7.601, 9.824], [2.402, 7.455, 7.447], [7.705, 4.522, 17.939], [9.585, 5.311, 5.244], [0.065, 1.903, 11.18], [3.04, 4.813, 11.689], [4.741, 8.423, 7.498], [4.638, 7.856, 12.251], [9.784, 10.366, 13.057], [5.104, 2.772, 8.6], [8.149, 8.622, 11.141], [5.697, 9.625, 5.421], [1.774, 3.389, 7.954], [0.618, 5.553, 11.289], [5.662, 4.224, 6.486], [8.593, 2.569, 16.415], [3.788, 7.325, 8.254], [7.381, 9.187, 9.809], [4.372, 4.527, 22.42], [7.872, 9.779, 22.438], [6.121, 1.862, 21.323], [7.872, 0.747, 21.046], [2.165, 9.718, 18.303], [2.626, 1.723, 19.2], [6.123, 8.485, 22.807], [4.372, 3.274, 20.835], [7.875, 8.529, 20.852], [8.591, 5.048, 12.053], [7.487, 0.528, 17.522], [6.119, 5.674, 22.852], [6.118, 0.428, 22.859], [4.104, 0.466, 16.626], [2.632, 7.346, 19.279], [4.407, 8.032, 18.657], [4.412, 1.342, 18.4], [7.654, 1.852, 14.711], [6.628, 3.668, 15.276], [4.372, 0.746, 21.038], [8.427, 4.654, 15.714], [0.864, 8.025, 18.476], [4.371, 9.781, 22.435], [0.871, 0.748, 21.038], [0.871, 4.528, 22.425], [7.931, 6.456, 18.436], [4.374, 8.526, 20.851], [5.884, 9.808, 16.439], [7.87, 4.527, 22.423], [7.781, 6.206, 14.468], [2.621, 0.431, 22.856], [4.317, 3.075, 17.34], [7.654, 8.416, 17.545], [1.082, 5.966, 17.851], [2.623, 7.117, 21.332], [9.618, 3.235, 22.798], [6.166, 1.997, 19.199], [6.099, 7.035, 19.179], [4.624, 4.075, 15.515], [0.876, 0.93, 18.428], [9.624, 8.487, 22.808], [8.064, 9.778, 18.928], [9.564, 7.186, 19.255], [7.213, 7.906, 12.242], [7.872, 6.002, 21.04], [9.621, 1.865, 21.327], [6.575, 8.529, 14.989], [9.623, 7.118, 21.333], [2.623, 5.676, 22.853], [9.529, 1.764, 19.168], [10.011, 9.773, 18.688], [6.171, 0.744, 15.078], [2.57, 4.252, 15.764], [2.623, 3.235, 22.79], [0.867, 3.275, 20.841], [9.622, 0.43, 22.86], [2.622, 1.864, 21.321], [7.871, 3.275, 20.838], [5.52, 5.156, 12.505], [9.621, 5.675, 22.853], [0.873, 6.0, 21.039], [8.998, 6.329, 16.721], [0.872, 8.526, 20.851], [7.908, 2.538, 18.311], [0.871, 9.782, 22.434], [6.122, 7.118, 21.331], [6.12, 3.233, 22.792], [2.463, 9.67, 16.096], [3.903, 5.688, 17.777], [0.742, 8.452, 16.507], [4.373, 6.0, 21.034], [2.622, 8.488, 22.805], [2.694, 8.462, 14.432], [9.261, 2.752, 10.875], [9.897, 3.946, 14.682], [5.449, 9.855, 18.621], [1.208, 2.576, 14.916], [8.805, 9.909, 11.869], [4.027, 3.364, 13.742], [0.403, 9.203, 13.285], [4.246, 8.47, 16.73], [4.977, 5.99, 15.059], [2.413, 4.525, 17.904], [5.993, 6.941, 13.609], [9.052, 8.17, 15.396]]}, "structure_after_r2SCAN": {"cell_angstrom": [10.5, 10.5, 28.0], "elements": "Si O O O O O Si Si Si O O Si O O O O Si O Si O O Si Si O O O Si O O Si O O Si Si O Si O Si O O Si Si Si O O O O O Si O O O O O O O O O Si O O O Si O Si O Si O O O Si O Hf Hf Hf O O O O O O O O O O O O Hf Hf Hf O O Hf Hf Hf O Hf Hf O Hf Hf O O O O O Hf O O O Hf Hf O Hf O O O Hf O Hf O O O O O O O O Hf O O O O O O Hf Hf Hf O Hf O O O O O O O O Nd O O O O O U U Nd", "tags": "1110001011101001010110000001010001111000110010010101001010110110100101012222112221122111111211222121212111221111211122122111122222122121222111221111111111111", "positions_angstrom": [[9.538, 5.855, 11.013], [9.191, 5.129, 9.639], [4.777, 9.715, 10.123], [1.648, 9.165, 5.518], [3.771, 7.743, 5.14], [7.476, 1.032, 5.781], [1.934, 9.399, 13.194], [8.667, 5.42, 8.195], [8.026, 3.524, 11.568], [2.554, 9.363, 11.676], [6.909, 3.68, 10.397], [5.131, 8.196, 5.927], [8.771, 0.028, 14.315], [7.151, 5.95, 8.075], [3.136, 3.356, 7.084], [9.255, 7.447, 10.822], [9.757, 3.975, 6.172], [7.556, 2.614, 12.811], [4.71, 3.02, 7.056], [4.636, 2.795, 11.2], [1.883, 4.344, 9.256], [0.182, 9.459, 6.134], [2.316, 7.725, 5.837], [6.136, 0.165, 7.804], [9.752, 8.157, 5.797], [8.655, 4.036, 7.361], [6.038, 0.501, 6.244], [2.095, 0.271, 14.066], [9.465, 2.635, 5.367], [1.683, 4.412, 10.865], [4.958, 1.707, 6.118], [1.26, 6.576, 5.418], [10.224, 6.617, 5.982], [3.859, 8.656, 10.969], [0.869, 2.98, 17.412], [5.765, 2.59, 10.06], [-0.115, 1.235, 12.673], [5.891, 5.716, 7.086], [1.317, 1.88, 8.385], [0.708, 3.971, 6.889], [6.145, 10.237, 9.388], [4.304, 3.983, 12.258], [0.189, 0.71, 8.544], [9.818, 6.382, 7.554], [0.871, 0.622, 16.305], [0.458, 9.828, 7.71], [9.933, 0.17, 5.419], [6.453, 1.128, 10.156], [9.016, 1.282, 6.135], [1.267, 2.894, 11.335], [6.062, 6.858, 5.912], [0.107, 0.616, 10.151], [9.345, 1.273, 7.755], [4.539, 5.926, 7.977], [3.471, 7.573, 9.811], [2.402, 7.455, 7.447], [7.541, 4.409, 17.743], [9.585, 5.311, 5.244], [0.02, 1.882, 11.181], [3.018, 4.781, 11.66], [4.741, 8.423, 7.498], [4.575, 7.889, 12.2], [9.636, 10.315, 12.969], [5.104, 2.772, 8.6], [8.093, 8.576, 11.043], [5.697, 9.625, 5.421], [1.774, 3.389, 7.954], [0.596, 5.539, 11.303], [5.662, 4.224, 6.486], [8.467, 2.45, 16.212], [3.788, 7.325, 8.254], [7.307, 9.111, 9.718], [4.177, 4.408, 22.179], [7.677, 9.661, 22.198], [5.926, 1.744, 21.083], [7.677, 0.629, 20.805], [1.972, 9.58, 18.109], [2.414, 1.607, 18.977], [5.928, 8.366, 22.567], [4.178, 3.155, 20.594], [7.68, 8.41, 20.612], [8.572, 5.01, 12.016], [7.285, 0.422, 17.258], [5.924, 5.556, 22.612], [5.923, 0.31, 22.619], [3.898, 0.348, 16.462], [2.448, 7.168, 19.03], [4.218, 7.881, 18.424], [4.211, 1.192, 18.234], [7.436, 1.724, 14.587], [6.462, 3.565, 15.193], [4.177, 0.628, 20.797], [8.328, 4.542, 15.525], [0.67, 7.891, 18.271], [4.176, 9.662, 22.194], [0.676, 0.629, 20.798], [0.676, 4.41, 22.185], [7.758, 6.339, 18.224], [4.179, 8.408, 20.611], [5.692, 9.714, 16.233], [7.675, 4.408, 22.183], [7.693, 6.132, 14.286], [2.426, 0.312, 22.615], [4.119, 2.949, 17.215], [7.513, 8.304, 17.338], [0.905, 5.808, 17.615], [2.428, 6.998, 21.092], [9.423, 3.116, 22.558], [5.987, 1.852, 18.974], [5.911, 6.906, 18.938], [4.497, 4.081, 15.482], [0.662, 0.811, 18.222], [9.43, 8.368, 22.568], [7.851, 9.694, 18.708], [9.4, 7.036, 19.034], [7.165, 7.855, 12.144], [7.677, 5.884, 20.799], [9.426, 1.747, 21.087], [6.468, 8.432, 14.83], [9.428, 6.999, 21.093], [2.428, 5.557, 22.612], [9.323, 1.65, 18.934], [9.802, 9.648, 18.484], [5.93, 0.618, 14.846], [2.407, 4.142, 15.646], [2.428, 3.117, 22.55], [0.672, 3.156, 20.601], [9.428, 0.312, 22.619], [2.427, 1.745, 21.081], [7.676, 3.156, 20.598], [5.487, 5.102, 12.409], [9.426, 5.557, 22.613], [0.678, 5.881, 20.798], [8.856, 6.207, 16.541], [0.677, 8.407, 20.611], [7.711, 2.436, 18.087], [0.677, 9.663, 22.194], [5.927, 6.999, 21.091], [5.925, 3.114, 22.552], [2.268, 9.548, 15.919], [3.754, 5.531, 17.45], [0.536, 8.312, 16.317], [4.178, 5.881, 20.794], [2.427, 8.369, 22.565], [2.5, 8.351, 14.264], [9.228, 2.722, 10.818], [9.836, 3.887, 14.551], [5.303, 9.709, 18.408], [1.058, 2.447, 14.85], [8.698, 9.907, 11.732], [3.968, 3.34, 13.704], [0.253, 9.144, 13.144], [4.076, 8.354, 16.516], [4.89, 5.973, 14.934], [2.224, 4.386, 17.728], [5.914, 6.881, 13.475], [8.889, 8.07, 15.258]]}, "notes_on_the_results": {"known_limit": "Where our DFT code holds a lanthanide's 4f shell in the core, it uses pslibrary's PAW files with an added f projector. That projector was set by agreement with VASP, so a repeat in VASP isn't wholly independent. "}, "run_times": ["melt and quench of 2 cells with the learned potential PET-MAD, 64 runs (157 atoms): 1,991 to 5,179 s each on 4 vCPUs (AMD EPYC, Intel Xeon).", "r²SCAN relaxation in our DFT code, 126 runs (157 atoms): 367 to 2,082 s each on 16 vCPUs (AMD EPYC, Intel Xeon).", "HSE06 single point in our DFT code, 4 runs (157 atoms): 545 to 947 s each on 16 vCPUs (AMD EPYC)."]}